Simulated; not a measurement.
{"formula": "Ba2YCu4O8", "space_group": "Cmmm", "property": "the elastic constants, and the bulk, shear and Young's moduli", "method": {"name": "small strains, starting from the crystal as relaxed in BEEF-vdW", "program": "VASP 6.6.1", "run_in": "BEEF-vdW", "as_run": ["VASP strained the relaxed crystal, in BEEF-vdW."], "by_quantity": ["bulk modulus: BEEF-vdW, Hill's mean"], "in_general": "The cell is strained slightly along each independent direction, its atoms are relaxed, and the elastic constants are read from the stresses, in the ground state's own method and magnetic order. The moduli are Hill's means for a dense polycrystal at 0 K. They say how a perfect crystal gives at first, and nothing of when it yields or breaks. Our DFT code, VASP or ABINIT gives the forces and stresses, and our own scripts fit the constants to them. Outside our DFT code they also relax the atoms, and they correct VASP's stress for its cutoff."}, "notes": ["VASP strained the relaxed crystal, in BEEF-vdW."], "caution": "Some of these results are doubtful; see the notes after them.", "structure": {"cell": {"a": 3.927, "b": 27.749, "c": 3.891}, "sites": [["Ba", "4i", 0, 0.135, 0], ["Y", "2a", 0, 0, 0], ["Cu", "4j", 0, 0.2872, 0.5], ["Cu", "4j", 0, 0.4396, 0.5], ["O", "4i", 0, 0.4486, 0], ["O", "4j", 0, 0.0518, 0.5], ["O", "4j", 0, 0.2185, 0.5], ["O", "4j", 0, 0.354, 0.5]], "relaxed_in": "BEEF-vdW", "starting_structure": "a measured one from the Crystallography Open Database"}, "values": {"bulk_modulus_in_GPa": 94, "shear_modulus_in_GPa": 35, "Young's_modulus_in_GPa": 93}, "notes_on_the_results": {"notes": ["Elastic constants in GPa (atoms relaxed under strains of about 2%, x along a and y in the plane of a and b): C₁₁ = 221, C₁₂ = 65.3, C₁₃ = 94.6, C₂₂ = 120, C₂₃ = 42.1, C₃₃ = 160, C₄₄ = 8.4, C₅₅ = 67.3, C₆₆ = 47.9.", "A polycrystal, by Hill's mean: bulk modulus 94.2 GPa, shear modulus 35.0 GPa, Young's modulus 93.4 GPa, Poisson's ratio 0.33. The crystal is so anisotropic that the mean is only a rough guide, since Reuss's and Voigt's bounds put the shear modulus between 25.3 and 44.6 GPa.", "A strain moves atoms by up to 0.13 Å, so a constant may depend on the strain's size."]}, "run_times": {"this_calculation": ["The learned potential PET-OMat, finite-difference Hessian to precondition DFT's relaxation, 7 runs (15 atoms): 8 to 11 s each on 4 vCPUs, summing to 61 s.", "VASP, BEEF-vdW relaxation in a fixed cell for the elastic constants, 7 runs (15 atoms, 15×15×15 k-mesh): from 1.9 h (3 steps) to 9.3 h (10 steps) on 32 vCPUs (AMD EPYC), summing to 24 h.", "VASP, BEEF-vdW single point for the elastic constants (15 atoms, 15×15×15 k-mesh): 45 min on 32 vCPUs (AMD EPYC).", "Together these used 779 vCPU-hours."]}}